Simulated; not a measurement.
{"formula": "Cs2SnI6", "space_group": "Fm-3m", "property": "relaxed structure and ground state", "method": {"name": "PBEsol", "program": "VASP 6.6.1", "in_general": "The crystal is relaxed with density functional theory in VASP, a plane-wave PAW code, using PBEsol, a GGA functional, with spin. DFT starts from a learned potential's guess (PET-MAD or PET-OMat) where that lies near the starting structure, and from the starting structure too where the guess goes far. A few collinear magnetic orders are tried wherever a moment survives, and the relaxation keeps the starting symmetry unless such an order lowers it. All this is at 0 K, for perfectly ordered crystals, without zero-point energy, spin–orbit coupling, a Hubbard U or long-range dispersion forces. VASP gives the energies, forces and stresses, and our own optimiser moves the atoms and the cell, with the stress corrected for the finite cutoff."}, "values": {"volume_Å3_per_atom": 42.85, "density_g_per_cm3": 4.93, "formation_energy_eV_per_atom": -0.913, "band_gap_eV": 0.0, "magnetic_order": "none"}, "structure": {"cell": {"a": 11.555}, "sites": [["Cs", "8c", 0.25, 0.25, 0.25], ["Sn", "4a", 0, 0, 0], ["I", "24e", 0.2484, 0, 0]], "relaxed_in": "PBEsol", "starting_structure": "a measured one from the Crystallography Open Database", "before_relaxation": {"space_group": "Fm-3m", "cell": {"a": 11.628}, "sites": [["Cs", "8c", 0.25, 0.25, 0.25], ["Sn", "4a", 0, 0, 0], ["I", "24e", 0.2454, 0, 0]]}}, "measured": ["Measured at an unlisted temperature: a = 11.628 Å (Stoumpos et al., Inorganic Chemistry, 2013; COD 4335642). The relaxed volume is 1.9% smaller. In the measured cell, the relaxed fractional coordinates put every atom within 0.04 Å of its measured place."], "notes_on_the_results": {"notes": ["Relaxed Cs₂SnI₆: space group Fm-3m, 9 atoms in the primitive cell, 42.85 Å³ per atom, 4.93 g/cm³", "Neighbours: Cs has 12 I at 4.09 Å [CsI₁₂ cuboctahedron]. Sn has 6 I at 2.87 Å [SnI₆ octahedron]. I has 1 Sn at 2.87 Å and 4 Cs at 4.09 Å.", "Formation energy: −0.913 eV per atom, from bcc Cs (space group Im-3m), white Sn (space group I4_1/amd; PBEsol puts this form 30 meV per atom lower than grey Sn) and solid I₂ (space group Cmce).", "Magnetism: no moments survive from a start with parallel spins.", "Band gap (PBEsol): none, or under 0.05 eV, as the valence and conduction bands touch or nearly do. The density of states at the Fermi level, averaged over about 0.1 eV, is 0.05 per eV per atom."]}, "run_times": {"this_calculation": ["VASP, PBEsol single point (9 atoms, 16 k-points, spin-polarised, light settings): 33 s on 16 vCPUs (AMD EPYC).", "The learned potential PET-OMat, finite-difference Hessian to precondition DFT's relaxation, 2 runs (9 atoms): 10 s each on 4 vCPUs (Intel Xeon).", "VASP, PBEsol relaxation, 2 runs (9 atoms): 58 s (5×5×5 k-mesh, 3 steps) and 88 s (4×4×4 k-mesh, 4 steps) on 16 vCPUs (Intel Xeon).", "VASP, PBEsol single point with band energies (9 atoms, 5×5×5 k-mesh, bands at 75 k-points): 1.7 min on 16 vCPUs (AMD EPYC).", "Together these used 76 vCPU-minutes."]}}